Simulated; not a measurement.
{"formula": "MgV3O8", "space_group": "Cm", "property": "lattice thermal conductivity", "of": {"temperature_K": 300}, "method": {"name": "harmonic phonons by finite displacements in r²SCAN+U", "program": "Our DFT code for the forces and phonopy 4.13 for the interpolation, with our own scripts for the force constants and sums", "known_error": "In our tests of r²SCAN, 11 of 136 crystals with a measured structure had an imaginary mode, and in 7 crystals whose lowest mode was at 20i to 73i cm⁻¹, VASP's lay within 9 cm⁻¹ of it."}, "notes": ["The remaining notes are on the crystal's structure and ground state.", "r²SCAN+U can choose the wrong magnetic order, or give one to a crystal that really has none.", "A U can give moments to a compound with one d electron that really has none, as it does the metal SrVO₃, and VO₂, whose ions really pair."], "caution": "The crystal's structure or ground state is in some doubt; see the notes after the results.", "values": {"conductivity_W_per_m_K": null}, "structure": {"cell": {"a": 12.037, "b": 3.695, "c": 6.428, "beta": 106.34}, "sites": [["Mg", "2a", 0, 0, 0], ["V", "2a", 0.106, 0, 0.581], ["V", "2a", 0.304, 0, 0.0301], ["V", "2a", 0.409, 0, 0.6057], ["O", "2a", 0.0718, 0, 0.3203], ["O", "2a", 0.1598, 0, 0.9578], ["O", "2a", 0.2557, 0, 0.6601], ["O", "2a", 0.3478, 0, 0.3221], ["O", "2a", 0.4465, 0, 0.9318], ["O", "2a", 0.573, 0, 0.6205], ["O", "2a", 0.826, 0, 0.0238], ["O", "2a", 0.9505, 0, 0.6477]], "relaxed_in": "r²SCAN+U (U = 1 eV on V)", "starting_structure": "a calculated one from the Alexandria database"}, "ground_state": {"method": "r²SCAN+U", "program": "our DFT code", "energy_above_hull_meV_per_atom": 66, "magnetic_order": "ferromagnetic", "kind_of_order_is_decided_in_this_method": false}, "notes_on_the_results": {"notes": ["No conductivity was calculated, since the Boltzmann equation needs every phonon to be real.", "There are imaginary modes at 5 of the 6 wavevectors that were calculated. The lowest calculated mode is 343i cm⁻¹ at Γ. It has 64% of its kinetic energy on V and 35% on O, and moves the atoms mostly along b. O moves furthest. So the crystal, as calculated, would distort at 0 K.", "The remaining notes are on the crystal's structure and ground state.", "Another structure of this formula, one from the Materials Project in space group P2_1/c, lies 63 meV per atom below the crystal.", "The magnetic order is undecided, since the lowest states are too close to rank with confidence."]}, "run_times": {"this_property": ["Our DFT code, r²SCAN+U single point, 193 runs (spin-polarised): from 29 s (12 atoms, 512 k-points) to 3.1 min (24 atoms, 256 k-points) on 16 vCPUs (AMD EPYC), summing to 4.3 h.", "Our DFT code, PBEsol+U single point, 5 runs (12 atoms, spin-polarised): from 7 s (36 k-points, light settings) to 32 s (288 k-points) on 4 vCPUs (AMD EPYC), summing to 77 s.", "Our DFT code, PBEsol+U search for the lowest filling of the orbitals, 2 runs (12 atoms, 16 k-points, spin-polarised, light settings): 7 to 22 s each on 4 vCPUs (AMD EPYC).", "Our DFT code, PBEsol+U relaxation (12 atoms, 128 k-points, spin-polarised, 7 steps): 18 s on 16 vCPUs (AMD EPYC).", "Our DFT code, PBEsol+U single point with band energies, 3 runs (12 atoms, 288 k-points, spin-polarised): from 13 s (bands at 11 k-points) to 28 s (bands at 283 k-points) on 16 vCPUs (AMD EPYC), summing to 58 s.", "Our DFT code, PBEsol+U DFPT permittivity and Born charges with their ground state (12 atoms, 288 k-points, further k-points of its own for the field's response, spin-polarised): 59 s on 16 vCPUs (AMD EPYC).", "phonopy, phonon spectrum and thermal properties from given force constants (12 atoms): 5 s on 4 vCPUs (AMD EPYC).", "phonopy, phonon density of states from given force constants (12 atoms): 3 s on 4 vCPUs (AMD EPYC).", "Together these used 69 vCPU-hours."]}}